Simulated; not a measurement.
{"formula": "C15H10CdO6", "space_group": "P2/c", "property": "band gap", "method": {"name": "HSE06, without phonons or spin–orbit coupling, but for the values that name the coupling", "program": "dft", "known_error": "In our tests on 150 semiconductors to which it gave 1 to 4 eV, HSE06 missed the measured gap by 0.3 eV on average, and was up to about 1 eV too narrow in ionic ones."}, "notes": ["Coordinates of k are in the reciprocal axes of the conventional cell."], "values": {"band_gap_eV": 3.31, "gap_type": "direct", "valence_top_at": "zone-boundary point k = (0.5, 0, 0)", "conduction_bottom_at": "zone-boundary point k = (0.5, 0, 0)", "least_direct_gap_eV": 3.31, "band_gap_with_spin_orbit_eV": 3.31}, "structure": {"cell": {"a": 14.846, "b": 6.316, "c": 6.712, "beta": 102.76}, "sites": [["Cd", "2e", 0, 0.1551, 0.25], ["H", "4g", 0.0382, 0.3981, 0.8491], ["H", "4g", 0.1816, 0.4571, 0.1354], ["H", "4g", 0.3149, 0.1041, 0.4844], ["H", "4g", 0.3344, 0.3708, 0.7495], ["H", "4g", 0.4662, 0.0673, 0.0954], ["C", "2f", 0.5, 0.475, 0.25], ["C", "4g", 0.1487, 0.0574, 0.9842], ["C", "4g", 0.239, 0.1649, 0.0539], ["C", "4g", 0.2442, 0.3725, 0.1276], ["C", "4g", 0.3196, 0.0559, 0.0435], ["C", "4g", 0.3294, 0.4683, 0.1925], ["C", "4g", 0.4047, 0.1526, 0.1081], ["C", "4g", 0.4108, 0.3589, 0.1856], ["O", "2e", 0, 0.5066, 0.25], ["O", "2f", 0.5, 0.6692, 0.25], ["O", "4g", 0.0735, 0.1624, 0.9694], ["O", "4g", 0.147, 0.1349, 0.435]], "relaxed_in": "r²SCAN+rVV10", "starting_structure": "a measured one from the Crystallography Open Database"}, "ground_state": {"method": "r²SCAN+rVV10", "program": "dft", "energy_above_hull_meV_per_atom": 177, "band_gap_eV": 2.56, "magnetic_order": "none"}, "notes_on_the_results": {"notes": ["Spin–orbit coupling doesn't change the gap in r²SCAN on this structure, and so is taken not to change HSE06's.", "The remaining notes are on the crystal's structure and ground state.", "Its volume ends 7% smaller and its cell's c ends 6% shorter than in the measured structure from which it began. The calculation leaves out thermal and zero-point expansion."]}, "run_times": {"this_property": ["HSE06 single point with band energies (64 atoms, 18 k-points, bands at 7 k-points): 32 s on 32 vCPUs (AMD EPYC).", "r²SCAN single point, 2 runs (64 atoms): 11 s (18 k-points) and 22 s (72 k-points) on 16 vCPUs (AMD EPYC).", "r²SCAN single point with band energies, 2 runs (64 atoms, 18 k-points): 14 s (bands at 22 k-points) and 28 s (bands at 56 k-points) on 16 vCPUs (AMD EPYC).", "r²SCAN+SOC single point with band energies (64 atoms, 18 k-points, with a search for the band edges over many further k-points): 30 s on 16 vCPUs (AMD EPYC).", "Together these used 45 vCPU-minutes.", "Of these, the runs added for a study of the band edges with spin–orbit coupling (methods run: r²SCAN, r²SCAN+SOC) used 28 vCPU-minutes.", "A calculation may also rest on runs that weren't added for it."]}}